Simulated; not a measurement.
{"formula": "CaYPd6", "space_group": "P4/mmm", "property": "Bader charges", "method": {"name": "r²SCAN, with Bader's analysis of the density", "program": "our DFT code", "known_error": "In our tests on over 100 crystals, our DFT code's and VASP's mean charges of an element differed by 0.01 e in the median, and by about 0.3 e at most, in perchlorates, where our DFT code's match a calculation with all the electrons."}, "notes": ["A Bader charge is not an oxidation state: in a salt it's usually smaller, and in an alloy it also counts how the atoms share the space.", "Our own script averages the atoms' charges, and gives any maximum of the density on a bond between two like atoms of a non-metal or metalloid to those atoms.", "Electrons between the atoms, as in an electride, count as an atom's unless the density has a maximum there."], "values": {"mean_charges_e": {"Ca": 1.33, "Y": 1.75, "Pd": -0.51}, "mean_basin_volumes_Å3": {"Ca": 11.4, "Y": 13.1, "Pd": 18.8}}, "structure": {"cell": {"a": 4.102, "c": 8.161}, "sites": [["Ca", "1a", 0, 0, 0], ["Y", "1b", 0, 0, 0.5], ["Pd", "1c", 0.5, 0.5, 0], ["Pd", "1d", 0.5, 0.5, 0.5], ["Pd", "4i", 0, 0.5, 0.2524]], "relaxed_in": "r²SCAN", "starting_structure": "a calculated one, made by putting other elements into a structure from the Materials Project or the Crystallography Open Database and relaxing it with the learned potential PET-OMat"}, "ground_state": {"method": "r²SCAN", "program": "our DFT code", "energy_above_hull_meV_per_atom": 27, "magnetic_order": "none"}, "run_times": {"this_property": ["Our DFT code, r²SCAN single point with Bader charges (8 atoms, 648 k-points): 18 s on 4 vCPUs (AMD EPYC)."]}}